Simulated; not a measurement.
{"formula": "Ag14Mg2Te9", "space_group": "P-1", "property": "point defect", "of": {"defect": "Te vacancy", "site_is_one_of": [["Te", "1a", 0, 0, 0], ["Te", "2i", 0.054, 0.6236, 0.3571], ["Te", "2i", 0.2999, 0.3351, 0.9889], ["Te", "2i", 0.3353, 0.6706, 0.6913], ["Te", "2i", 0.3991, 0.9958, 0.3348]]}, "method": {"name": "r²SCAN+rVV10 supercell at one k-point, searched from several starting structures in PBEsol, corrected for its size, and set against HSE06's band edges", "program": "VASP 6.6.1, with our DFT code for the band edges and the permittivity, and pydefect 0.10.1 for the correction", "known_error": "Seven anion vacancies' levels were 0.6 eV from measured ones on average; formation energies were 0.5 eV off for Schottky and Frenkel pairs, nearly all in halides, and a like calculation of neutral oxygen vacancies was 0.8 eV off."}, "notes": ["The remaining notes are on the crystal's structure and ground state.", "The ground state's band edges weren't searched for again with spin–orbit coupling, so its gap with that may be too wide. The ground state's two gaps alone don't show whether spin–orbit coupling has inverted the bands.", "r²SCAN+rVV10 puts Cu's and Ag's filled d levels too high, so such a compound's gap is typically 0.6 to 1.1 eV too narrow, and can close.", "With spin–orbit coupling a gap in r²SCAN+rVV10 is usually too narrow, unless the bands are inverted, so it needn't be nearer the real one than the gap without."], "caution": "Some of these results are doubtful; see the notes after them.", "structure": {"cell": {"a": 7.959, "b": 8.086, "c": 11.23, "alpha": 89.65, "beta": 89.21, "gamma": 61.43}, "sites": [["Ag", "2i", 0.0169, 0.2766, 0.3841], ["Ag", "2i", 0.0505, 0.6649, 0.1112], ["Ag", "2i", 0.0839, 0.9419, 0.2576], ["Ag", "2i", 0.2272, 0.0153, 0.5729], ["Ag", "2i", 0.3468, 0.988, 0.0849], ["Ag", "2i", 0.3544, 0.6693, 0.9508], ["Ag", "2i", 0.3961, 0.6698, 0.4312], ["Mg", "2i", 0.2867, 0.3515, 0.7401], ["Te", "1a", 0, 0, 0], ["Te", "2i", 0.054, 0.6236, 0.3571], ["Te", "2i", 0.2999, 0.3351, 0.9889], ["Te", "2i", 0.3353, 0.6706, 0.6913], ["Te", "2i", 0.3991, 0.9958, 0.3348]], "relaxed_in": "r²SCAN+rVV10", "starting_structure": "a calculated one from the Alexandria database"}, "values": {"stable_charges": null, "transition_levels": null, "formation_energy_with_fermi_level_at_valence_band_top_eV": null, "formation_energy_with_fermi_level_in_mid_gap_eV": null}, "ground_state": {"method": "r²SCAN+rVV10", "program": "our DFT code", "energy_above_hull_meV_per_atom": 56, "magnetic_order": "none"}, "notes_on_the_results": {"notes": ["Charges from +2 to 0 were calculated, in a supercell of 75 atoms whose images lie 13.8 Å apart. There, at one mean-value k-point, away from Γ, VASP relaxed five defect structures with PBEsol, and then, with r²SCAN+rVV10, the best at each charge that the defect held. A relaxation stops, often at its first step in the second functional, once it is predicted to gain under 4 meV more in the first or 8 meV in the second, and that gain is counted. One that runs out of steps may have up to 50 meV left. The size correction (after Kumagai and Oba) uses a static permittivity taken as 18 to 27 by axis. In our DFT code's perturbation theory with r²SCAN a polar vibration is too near zero in frequency to fix the permittivity, and that vibration is taken as real and very soft. That functional gives this crystal a direct gap of only 0.29 eV, so the permittivity is a rough one, from a coarse k-mesh that avoids the points of high symmetry. Of the five sites that Te has, only three were calculated.", "The band edges are HSE06's, by our DFT code, 0.7 eV apart. Aligned by the mean electrostatic potential, HSE06's valence-band top lies 0.28 eV below r²SCAN+rVV10's, and its conduction-band bottom 0.15 eV above r²SCAN+rVV10's, whose gap is 0.22 eV with the supercell's settings. These values leave out spin–orbit coupling, which narrows the ground state's gap by 0.16 eV. Unless it is said below, a deep level stays put while those edges move, so its depth changes by that edge's shift.", "The defect's levels aren't settled, since at a charge of +2 and 0 the whole cell rearranged. Started from the same rearrangement, the perfect supercell gains nothing that matters in PBEsol, so the rearrangement is the defect's own, and reaches too far for this cell.", "These further numbers aren't settled. States at a charge of +2 and 0 aren't counted, since the whole cell rearranged. If they are counted, then by r²SCAN+rVV10's own states, at +2 and 0, the charge is 0 throughout the gap, and the uncounted state at a charge of +2 misses being stable by 0.05 eV. The formation energy in mid-gap is then 1.71 eV, under the conditions of growth that favour the defect most."]}, "run_times": {"this_property": ["Our DFT code, r²SCAN single point (25 atoms, 18 k-points): 41 s on 4 vCPUs (Intel Xeon).", "Our DFT code, r²SCAN single point (25 atoms, 75 k-points): 31 s on 16 vCPUs (Intel Xeon).", "Our DFT code, r²SCAN single point with band energies, 3 runs (25 atoms, 48 k-points): from 34 s (bands at 4 k-points) to 71 s (bands at 154 k-points) on 16 vCPUs, summing to 2.4 min.", "Our DFT code, HSE06 single point, 2 runs (25 atoms, 18 k-points): 4.9 to 6.7 min each on 32 vCPUs (Intel Xeon).", "Our DFT code, HSE06 single point with band energies (25 atoms, 18 k-points, bands at 8 k-points): 7.9 min on 32 vCPUs (Intel Xeon).", "Our DFT code, r²SCAN DFPT permittivity and Born charges with their ground state (25 atoms, 18 k-points): 23 min on 16 vCPUs (Intel Xeon).", "Our DFT code, r²SCAN DFPT Γ-point phonons with their ground state (25 atoms, 18 k-points): 5.4 min on 16 vCPUs (Intel Xeon).", "pydefect, finite-size charge corrections, 4 runs: 2 to 3 s each on 4 vCPUs (AMD EPYC), summing to 10 s.", "Its runs, timed or not, include those on the perfect crystal, and any on an element, but not those behind its hull of competing phases."]}}